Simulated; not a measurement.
{"step": "Ni(Me-amd)2* → Ni(Me-amd)* + Me-amd*", "covered_by": "Cl*, 8 in the cell, or 5.2 a nm²", "abbreviations": {"Me-amd": "N,N'-dimethylacetamidinate, C4H9N2"}, "face": "NiSi(111)", "about": "Part of a network of reactions for the thermal atomic layer deposition of NiSi on itself. The slab was cut from the crystal at rev-vdW-DF2's lattice (a = 5.156, b = 3.364, c = 5.600 Å), and is 8.2 Å thick, with its lowest 57% of atoms held and Ni and Si outermost. In rev-vdW-DF2 it had the lowest surface energy, by only 1 to 3%, of 39 endings of 9 low-index faces that aren't polar, each in its smallest cell, at chemical potentials midway between those of the film's equilibria with its two neighbouring solids. In rev-vdW-DF2's tests of this slab with Cl, CO and an adatom, a finer k-mesh than the energies' moved an energy of adsorption by up to 0.01 eV (0.8%), a wider cell (where the site was the same) by 0.009 eV (0.7%), and more held layers by 0.03 eV (2.3%), where the percentages are of those energies' mean size.", "method": "Plane-wave PAW DFT in our DFT code. rev-vdW-DF2 made the structures and vibrations, from starts that learned potentials proposed, and r²SCAN+rVV10, optB88-vdW and RPBE are single points on those structures. optB88-vdW is close kin to rev-vdW-DF2, so their agreement shows little. RPBE has no dispersion, so it binds large fragments too weakly, to the slab and to each other. A star marks what is adsorbed. Energies are electronic, with no zero-point energy unless they say so. PET-MAD ran with D3 dispersion. The slab is Ni56Si64, with its lowest 68 atoms held, in a cell of 1.54 nm² by 27.5 Å, with a dipole correction. Its k-mesh is 2×2 shifted for structures and 3×3 shifted for energies, which are extrapolated from a Gaussian smearing of 0.2 eV. Each energy had a search for lower electronic states. rev-vdW-DF2's also tested for a magnet, and the other methods have spin only where it found one. In a bond or a structure the slab's atoms are marked (s) and the layer's (l), and z is from the slab's highest atom under the layer alone. Atoms count as bonded within 1.22 times the sum of their covalent radii plus 0.1 Å, and hollows of different stacking aren't told apart. Wavenumbers are with the slab held still, so by the reduced mass the stretch of a bond to one of its atoms is too low, by up to about half where that atom is much the lighter. The layer is held still too, so the stretch of a heavy atom's bond to one of its light atoms can be several times too low. The layer's copies are spectators, and whatever the equation names is added to them. Every structure has that same count, which stay whole on the slab but are arranged anew, and its energy is taken against the layer alone, as its own search arranged it, which needn't be the lowest way. What is added can squeeze the spectators into the rest of a small cell, which can cost more than on a wide face at this coverage. Only a metal atom that is added, bare or in a complex, may bond to spectators, and not if one of its ligands is their like. Any other bond to one counts as another species, and so as another step. Whether such a layer would form, or last at a process's temperature, isn't tested here. Each reactant and product is at its lowest found, in a cell of its own with the whole layer. But Ni(Me-amd)2* was sought by landing the free molecule, so a lower form may lie behind a barrier. A path may pass through such a form, and the values still count from the given one.", "the_layer_alone_in_rev-vdW-DF2": {"copies_by_their_bonds": {"Cl to 1 Si": 8}}, "search": "The learned potential PET-MAD began 32 scans, tried tops in 112 further arrangements of the spectators, and refined the lowest. DFT tried 3 of its lowest paths, and a lower one may exist. Moves between sites, of the spectators too, are taken to be faster than the step.", "known_errors": ["Against 15 barriers of small molecules on Ru, Rh, Ir and NiAl, derived from measurements (three are those of functionals that match molecular beams, one of them RPBE), the mean absolute error was 0.41 eV (46% of the mean size) in rev-vdW-DF2, 0.50 (55%) in r²SCAN+rVV10, 0.35 (39%) in optB88-vdW and 0.16 (18%) in RPBE. On average rev-vdW-DF2 put the 7 from the gas 0.56 eV (77%) too low, the 5 splittings on the surface 0.29 eV (31%) too low and the 3 recombinations 0.28 eV (22%) too high. In rev-vdW-DF2, 29 differences between them of over 0.2 eV (0.87 on average) were 58% off, and 86% had the right sign. So rev-vdW-DF2 missed our pass mark (0.2 eV and 25%, with differences under 50% off and 85% right in sign). RPBE met it. Trends between faces are barely tested. No measured case had a halogen, a precursor or a large ligand, or was on Mo or a silicide.", "In all 26 whole reactions that were checked against tabulated enthalpies (of metal halides, carbonyls and RuO₄), all four methods put the way from the gaseous precursor to the film too far uphill, by a mean 1.6 to 1.9 eV a molecule (47% to 57% of the mean size). Their spread doesn't show this error, and how it's shared among the steps is unknown.", "That check is of clean faces. Among spectators only two values were checked, water's binding among O on Ru and CO's barrier to burning among O on Rh (with 0.44 of a layer, against the measured 0.5), and the mean absolute error was 0.18 eV (20% of the mean size) in rev-vdW-DF2, 0.33 (37%) in r²SCAN+rVV10, 0.18 (21%) in optB88-vdW and 0.27 (30%) in RPBE. These are too few for a pass.", "A lower arrangement may exist. A fragment that is no step's reactant has seldom had such a start.", "Of 161 random states and tops on covered faces, a search twice as long from another seed found one lower by over 0.1 eV for 29 (18%), by 1.12 eV at most, and only a higher one for 25. It found one for 1 of the 2 that had none.", "In 14 random cases with no spin in the narrower cells, VASP's r²SCAN+rVV10 gave the saddles' heights over their two ends within 0.008 eV of this program's on average (1.0% of their mean size), and 0.04 eV at worst."], "outcome": "The top is a saddle that was converged on DFT's forces, with a negative curvature along its mode. DFT relaxations from its two sides gave the structures before and after it. Those could stop at 0.05 eV/Å, so either may be a shelf and no true minimum.", "top_above_the_reactants_eV": {"covered": {"rev-vdW-DF2": 0.11, "r²SCAN+rVV10": 0.15, "optB88-vdW": 0.05, "RPBE": 0.03, "range": "0.12 eV, of values near zero (0.10 eV without RPBE)"}, "clean": {"rev-vdW-DF2": 0.2, "r²SCAN+rVV10": 0.25, "optB88-vdW": 0.21, "RPBE": 0.15}}, "top_above_the_free_molecule_eV": {"covered": {"rev-vdW-DF2": -3.8, "r²SCAN+rVV10": -4.12, "optB88-vdW": -3.99, "RPBE": -0.5, "range": "3.62 eV, 117% of their mean size (0.32 eV without RPBE)", "signs": "agree"}, "clean": {"rev-vdW-DF2": -4.67, "r²SCAN+rVV10": -5.09, "optB88-vdW": -4.75, "RPBE": -2.2}}, "rise_of_the_top_from_the_clean_face_eV": {"rev-vdW-DF2": 0.87, "r²SCAN+rVV10": 0.97, "optB88-vdW": 0.76, "RPBE": 1.7, "range": "0.94 eV, 87% of their mean size (0.21 eV without RPBE)", "signs": "agree"}, "entrance": "PET-MAD pressed the molecule through the layer onto the slab and lifted it off in several ways, and DFT relaxed only the highest point of the lowest one or two, with the height of its centre held and springs that keep its bonds from stretching far, which can raise it. A point whose layer then moved by over 0.8 Å is passed over, so the easiest way in may be lower. It lay 4.4 Å from the slab, and at -0.57 eV against the free molecule in rev-vdW-DF2. So no clear barrier over the gas was seen, but the potential may hide one further in.", "rates": {"about": "By transition-state theory, at kT/h over the highest in free energy of the top and the two sides, with no tunnelling, diffusion or count of equivalent paths. Where two fragments meet, a constant is per site, and is to be multiplied by both coverages. The adsorbate's atoms vibrate harmonically on a rigid slab, with imaginary modes and those under 50 cm⁻¹ raised to that, which understates the entropy of what is loosely bound. They leave out the layer's own vibrations and the entropy of its arrangements. The products apart have no energy here, so no rise to them is counted.", "°C": [200, 300, 400], "forward": {"rev-vdW-DF2_zero_point_change_to_the_top_eV": -0.01, "rev-vdW-DF2_prefactor_over_the_top_at_300_°C_per_s": "4.4e+12", "log10_rate_constant_per_s": {"rev-vdW-DF2": [11.5, 11.7, 11.9], "r²SCAN+rVV10": [11.1, 11.4, 11.6], "optB88-vdW": [12.1, 12.2, 12.3], "RPBE": [12.4, 12.4, 12.5], "range": [1.3, 1.0, 0.9], "range_without_RPBE": [1.0, 0.8, 0.7]}}, "from_the_gas": {"about": "Of an ideal gas that is trapped at every collision, and then either leaves or takes this step, on 15 sites a nm². It assumes a free way to where the path begins, which may be a ready hole in the layer, so the real chance may be orders of magnitude lower.", "collisions_per_site_and_s_at_10_Pa": [5300.0, 4800.0, 4500.0], "log10_chance_per_collision_if_the_way_in_is_free": {"rev-vdW-DF2": [0.0, 0.0, 0.0], "r²SCAN+rVV10": [0.0, 0.0, 0.0], "optB88-vdW": [0.0, 0.0, 0.0], "RPBE": [-6.8, -7.5, -7.9], "range": [6.8, 7.5, 7.9], "range_without_RPBE": [0.0, 0.0, 0.0]}}}, "in_rev-vdW-DF2": {"apart": {"Ni(Me-amd)2*": "Ni to 2 Ni and 3 Si; N to 1 Si (×2); N to 1 Ni"}, "along_the_path": {"before": {"eV_against_the_top_on_the_structures_mesh": -0.11, "parting_Ni1–N21_Å": 2.18, "bonded": "Ni to 2 Ni and 3 Si; N to 1 Si (×2); N to 1 Ni"}, "top": {"eV_against_the_top_on_the_structures_mesh": 0.0, "parting_Ni1–N21_Å": 2.72, "bonded": "Ni to 2 Ni and 3 Si; N to 1 Si (×2); N to 1 Ni"}, "after": {"eV_against_the_top_on_the_structures_mesh": -1.12, "parting_Ni1–N21_Å": 3.86, "bonded": "Ni to 3 Ni and 3 Si; N to 1 Si (×2); N to 1 Ni"}}, "at_the_top": {"bonds_to_the_slab_Å": {"Ni1–Si(s)": [2.12, 2.18, 2.36], "Ni1–Ni(s)": [2.44, 2.64], "N12–Si(s)": [1.81], "N21–Si(s)": [1.83], "N27–Ni(s)": [1.99]}, "own_bonds_Å": {"Ni1–N6": 1.92, "C2–N6": 1.47, "N6–C7": 1.32, "C7–C8": 1.5, "C7–N12": 1.36, "N12–C13": 1.46, "C17–N21": 1.46, "N21–C22": 1.36, "C22–C23": 1.5, "C22–N27": 1.32, "N27–C28": 1.46}, "bader_charge_e": -1.43, "bader_charges_e": {"Ni1": -0.25, "C2": 0.33, "N6": -1.11, "C7": 1.01, "C8": 0.02, "N12": -1.41, "C13": 0.33, "C17": 0.32, "N21": -1.4, "C22": 1.03, "C23": 0.02, "N27": -1.11, "C28": 0.33}, "work_function_eV": {"the_layer_alone": 5.55, "with_it": 4.12}, "wavenumbers_cm-1": "72 82 90 95 107 117 125 144 146 153 160 176 183 190 227 228 242 246 261 271 278 295 307 312 333 367 386 400 403 534 537 557 562 633 635 820 825 966 968 1002 1004 1029 1030 1071 1073 1091 1094 1109 1112 1133 1140 1166 1178 1337 1339 1352 1366 1383 1386 1405 1412 1416 1419 1420 1431 1431 1439 1441 1447 1447 1454 1455 1461 1531 1541 2908 2919 2928 2936 2938 2956 2969 2975 2985 3003 3007 3012 3014 3031 3040 3070 3073 3083", "to_the_nearest_spectators_Å": ["H15–Cl(l) 2.55", "H19–Cl(l) 2.68", "H30–Cl(l) 2.74"], "structure_Å": "Ni1 0.00 0.00 0.61; C2 -0.30 1.70 3.02; H3 -0.74 1.40 3.98; H4 0.34 2.59 3.19; H5 -1.12 2.01 2.36; N6 0.45 0.62 2.37; C7 1.48 0.08 2.99; C8 1.84 0.39 4.42; H9 1.15 1.09 4.88; H10 2.85 0.83 4.45; H11 1.87 -0.53 5.02; N12 2.27 -0.79 2.31; C13 3.39 -1.43 2.99; H14 3.05 -2.03 3.84; H15 3.89 -2.10 2.28; H16 4.13 -0.69 3.33; C17 -2.89 -0.61 2.48; H18 -2.44 -0.15 3.37; H19 -3.82 -1.13 2.76; H20 -3.17 0.22 1.80; N21 -1.95 -1.49 1.80; C22 -1.12 -2.29 2.52; C23 -1.45 -2.57 3.97; H24 -2.48 -2.30 4.21; H25 -1.31 -3.63 4.18; H26 -0.77 -2.00 4.63; N27 -0.05 -2.81 1.95; C28 0.80 -3.70 2.73; H29 1.02 -3.29 3.73; H30 0.35 -4.70 2.84; H31 1.76 -3.83 2.21; Ni(s) -0.12 -0.42 -1.79; Si(s) -1.24 1.30 -0.52; Si(s) -1.72 -1.49 -0.02; Ni(s) 0.36 -2.55 0.03; Si(s) 1.99 -0.88 0.52; Cl(l) 5.07 -4.34 1.94; Cl(l) -4.25 -3.69 2.09; Cl(l) -0.89 -6.95 1.90"}}, "doubts": ["Some of these results are doubtful; see the notes after them."], "notes_on_the_results": {"doubts": ["On a rigid slab the saddle has no imaginary mode, so its lowest one is left out of the rates.", "The top, with the layer, moves an atom of the slab by about 0.9 Å, so it doesn't simply lie on the face as that was cut."]}, "run_times": ["a search for a fragment's layers with the learned potential PET-MAD (144 atoms): 4,273 s on 16 vCPUs (AMD EPYC).", "anneals by molecular dynamics, and relaxations with a learned potential, and not DFT (128 atoms): 38 s on one shared H100.", "relaxations with a learned potential, and not DFT (128 atoms): 1 s on one shared H100.", "rev-vdW-DF2 relaxation of a slab in our DFT code, 5 runs (128 atoms): 82 to 436 s each on 16 vCPUs (AMD EPYC, Intel Xeon).", "rev-vdW-DF2 single point on a slab in our DFT code, with a search for lower electronic states, 4 runs (128 to 159 atoms): 94 to 1,439 s each on 16 vCPUs (Intel Xeon).", "a search for a fragment's poses with the learned potential PET-MAD (151 atoms): 2,340 s on 16 vCPUs (Intel Xeon).", "a search for a step's saddles with the learned potential PET-MAD, 2 runs (151 to 159 atoms): 2,263 to 3,083 s each on 16 vCPUs (AMD EPYC).", "a search for a fragment's poses among spectators with the learned potential PET-MAD (159 atoms): 1,666 s on 16 vCPUs (AMD EPYC).", "rev-vdW-DF2 search for a saddle and its ends in our DFT code, with the learned potential PET-MAD choosing the steps (159 atoms): 1,594 s on 16 vCPUs (Intel Xeon).", "r²SCAN+rVV10 single point on a slab in our DFT code, with a search for lower electronic states, 2 runs (128 to 159 atoms): 222 to 519 s each on 16 vCPUs (AMD EPYC, Intel Xeon).", "optB88-vdW single point on a slab in our DFT code, with a search for lower electronic states, 2 runs (128 to 159 atoms): 84 to 114 s each on 16 vCPUs (AMD EPYC).", "RPBE single point on a slab in our DFT code, with a search for lower electronic states, 2 runs (128 to 159 atoms): 119 to 151 s each on 16 vCPUs (Intel Xeon).", "rev-vdW-DF2 force constants of an adsorbate by finite differences in our DFT code, 6 runs (159 atoms): 933 to 3,598 s each on 16 vCPUs (AMD EPYC, Intel Xeon)."]}